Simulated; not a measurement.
{"formula": "BiScIn2O6", "space_group": "R3", "property": "second-order optical susceptibility", "method": {"name": "r²SCAN perturbation theory to third order, for the electrons at low frequency with the ions held", "program": "The DFT code, with our own scripts for the figures over directions", "known_error": "In our tests on 17 crystals with gaps over 1.5 eV in r²SCAN, a main entry was typically 15% from the one measured with infrared light and at worst 3 times it, in NaNO₂, and small entries were far rougher."}, "notes": ["The response has local fields but no excitons, and keeps r²SCAN's own gap, which is about 3.1 eV on its k-mesh, though a mesh can miss the band edges.", "d is half of χ⁽²⁾, in Voigt's notation with x along a and z along c. Symmetry, and Kleinman's at low frequency, gives the entries that aren't listed, and all change sign in the inverted crystal.", "A powder's d is Kurtz and Perry's root mean square over orientations, which ignores phase matching. The largest d is a size, without its sign.", "Miller's ratio is the powder's d over the cube of the mean linear susceptibility.", "Where a cation has a lone pair, as Pb, Bi and Sn can, r²SCAN can greatly overstate the polar distortion, as it did in PbTiO₃ and Sn₂P₂S₆.", "The tests that give the known error had no compound of Bi.", "The values leave out spin–orbit coupling.", "The remaining notes are on the crystal's structure and ground state.", "With spin–orbit coupling a gap in r²SCAN is usually too narrow, so it needn't be nearer the real one than the gap without."], "values": {"powder_d_pm_per_V": 1.05, "largest_d_with_pump_and_harmonic_polarised_alike_pm_per_V": 1.53, "light_polarised_for_that_d": "at θ = 66° from z and φ = 52° from x", "d_pm_per_V": {"d31": 0.9, "d33": -0.89, "d11": -0.81, "d22": -0.36}, "refractive_indices_for_light_polarised": {"across c": 2.273, "along c": 2.206}, "miller_ratio_pm_per_V": 0.016}, "structure": {"cell": {"a": 5.605, "c": 14.685}, "sites": [["Bi", "3a", 0, 0, 0], ["Sc", "3a", 0, 0, 0.4883], ["In", "3a", 0, 0, 0.2759], ["In", "3a", 0, 0, 0.7814], ["O", "9b", 0.0265, 0.6689, 0.5479], ["O", "9b", 0.0344, 0.2954, 0.3859]], "relaxed_in": "r²SCAN", "starting_structure": "a calculated one from the Alexandria database"}, "ground_state": {"method": "r²SCAN", "program": "dft", "energy_above_hull_meV_per_atom": 78, "magnetic_order": "none"}, "notes_on_the_results": {"notes": ["The remaining notes are on the crystal's structure and ground state.", "Without spin–orbit coupling, a wide gap in r²SCAN of an oxide of Bi is typically within about 10% of the measured edge of absorption."]}, "run_times": {"this_property": ["r²SCAN DFPT Raman tensors and χ⁽²⁾ with their ground state (10 atoms, 3×3×3 k-mesh, 4×4×4 k-mesh for the density and further k-points of its own for the field's response): 51 s on 16 vCPUs (Intel Xeon)."]}}